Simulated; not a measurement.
{"film": "amorphous In–Zn oxide (In:Zn = 5:1)", "defect": "one H in an oxygen vacancy", "method": "Plane-wave PAW DFT in VASP 6.6.1, with the potentials In_d, Ga_d_GW, Zn, O and H, at 450 eV, in a periodic amorphous cell of about 72 metal atoms, made self-consistent at the one k-point (¼, ¼, ¼). Each run begins with a rough one in PBEsol, which in a charged cell gives a BRMIX warning, as it starts from neutral atoms. Every run is a single point at a structure that r²SCAN relaxed in our DFT code, in a cell that a learned potential had quenched. A defect's structure is a minimum from a search about one site. It needn't be the lowest there, nor its charge the stable one. The cell has one defect for about 100 O, and a uniform background cancels any charge. Its O are matched to the perfect film's by the least movement, which also names any vacant site, and a distance from the defect is from the nearest of that site and its H. r²SCAN and LAK are meta-GGAs, and HSE06 is a screened hybrid. A quadrupole coupling, as NMR sees it, is C_Q = eQV_zz/h, where V_zz is the largest principal value in size of the electric field gradient at the nucleus, with the atoms at rest and no spin. η is that tensor's asymmetry, from 0 to 1, and near 1 the sign of C_Q means little. Q is 2.85783 for ²H, −25.58 for ¹⁷O, 772 for ¹¹⁵In, 107 for ⁷¹Ga and 122 for ⁶⁷Zn, in mb (Pyykkö, Mol. Phys. 116, 1328, 2018), the last good to 8%. The cores are frozen, so their polarisation is left out. The atoms described are any H, any hydroxyl's O, the nearest metal to any H on metal and, where electrons are trapped, the nearby metal or pair of metals whose spheres gain most s electrons in r²SCAN. Beside an H, those must also match the metals that hold the electrons in our DFT code. If that leaves no O or no metal, the most changed one is added, which is that within 4 Å whose 1s level the defect moves most, up or down. In, Ga and Zn count as bonded to O within 2.65, 2.35 and 2.5 Å, and to H within 2.45, 2.2 and 2.25, and H to O within 1.3.", "film's_making": "The film is modelled by 7 cubic, periodic and stoichiometric cells of 174 atoms, with no surface and no hydrogen of their own. A learned potential cooled each from a melt, at 30 K/ps from 1,900 to 700 K, at no pressure. Most compositions were cooled more slowly, but those like this one then tend to crystallise. 1 more of this film's cells was dropped for beginning to crystallise. r²SCAN relaxed the cells to zero pressure, though a cube keeps a shear stress of about 1 GPa, and aged them: it put a vacancy (neutral, and +2) or a proton at each O, or a hydride beside each metal atom, relaxed, undid that and relaxed again, and kept any form that was over 0.04 eV lower with no O–O or metal–metal bond. A wider search can still find lower ones. A sputtered or ALD film isn't made so, and its structure may differ.", "known_errors": "Against PySCF's r²SCAN with all electrons in 11 small molecules, the gradients at In, Ga and Zn were on average 10 to 12% too small with the usual potentials, and 2 to 4% with semicore ones, which free the next s and p shells. With either they were about 4% too small at O, and 3% too large at H. In four cells of amorphous InGaZnO₄, semicore potentials raised In's by 10%, Ga's by 9% and Zn's by 4%. No value here is corrected for that. In five defects' cells with the usual potentials, a cutoff of 600 eV or four k-points moved an element's in r²SCAN by under 1% on average. No larger cell was tried, and no second code has repeated a film.", "lab_check": "Against seven measured couplings of Zn, Ga and O in crystalline oxides and hydroxides, r²SCAN's median miss was 20%, which misses our bar of 15%, LAK's 20% and HSE06's 18%. r²SCAN's were 20 to 26% too small at three Ga, 43% at the one Zn, and up to 17% too large at three O. With semicore potentials, which we tried afterwards, its median miss was 18%. We found none at In or H, or in a film.", "series": "Quadrupole couplings: single H atoms in oxygen vacancies in amorphous In–Zn oxide (In:Zn = 5:1)", "cell": {"name": "cell 4, site 76", "atoms_with_no_defect": "In60 Zn12 O102", "side_Å": 13.25, "film's_density_g/cm³": 6.63}, "charge": "+1", "hydrogen_is": "H on metal", "metals_about_the_vacant_site_in_the_perfect_film": "In3", "atoms_within_4_Å_of_the_defect_or_described_below,_by_their_numbers_in_this_cell,_xyz_in_Å": "the vacant site: -0.10 0.20 0.10; H 173: 0.00 0.00 0.00; In 8: 1.64 -0.80 0.09; In 35: -1.71 -0.79 -1.14; In 7: -0.15 1.69 1.91; O 141: 1.32 2.31 0.67; O 90: -1.52 0.07 2.40; O 142: -1.39 -2.40 0.09; O 73: 0.01 -0.93 -2.66; O 170: 0.92 -2.36 1.40; Zn 64: -0.86 -1.80 2.16; O 88: -1.87 1.04 -2.11; O 163: -1.94 2.49 0.86; O 81: 2.58 0.15 -1.74; O 80: 1.59 0.68 2.84; In 21: -1.62 2.96 -1.15; O 166: 1.98 -2.53 -1.15; O 99: -3.49 -0.61 0.23; O 172: 0.28 3.20 -1.90; O 104: 3.51 -0.30 0.92; In 32: 0.27 -3.73 -0.11; In 46: -3.48 1.09 1.57; In 28: 3.08 1.76 1.65; Zn 68: 1.33 3.89 -0.35", "nuclei": [{"nucleus": "²H of atom 173", "is": "an H on metal", "neighbours_(and_how_many_O_each_metal_has)": "In at 1.83 Å (4 O), In at 2.20 Å (5 O); nearest O at 2.75 and 2.78 Å", "C_Q_MHz": {"r²SCAN": 0.045, "LAK": 0.047, "HSE06": 0.047}, "η": {"r²SCAN": 0.45, "LAK": 0.46, "HSE06": 0.46}}, {"nucleus": "¹⁷O of atom 141", "is": "the most changed O within 4 Å", "neighbours_(and_how_many_O_each_metal_has)": "Zn at 1.88 Å (4 O), In at 2.03 Å (5 O), In at 2.08 Å (5 O)", "from_the_defect_Å": 2.62, "in_the_perfect_film": "Zn at 1.85 Å (4 O), In at 2.04 Å (5 O), In at 2.04 Å (6 O)", "moved_from_there_Å": 0.4, "in_the_perfect_film_in_r²SCAN": {"C_Q_MHz": 5.06, "η": 0.18}, "C_Q_MHz": {"r²SCAN": 4.16, "LAK": 3.71, "HSE06": 4.42}, "η": {"r²SCAN": 0.54, "LAK": 0.6, "HSE06": 0.54}}, {"nucleus": "¹¹⁵In of atom 8", "is": "the nearest metal to an H on metal", "neighbours": "O at 2.11, 2.15, 2.15 and 2.27 Å; H at 1.83 Å; nearest metal Zn at 3.12 Å", "from_the_defect_Å": 1.83, "in_the_perfect_film": "O at 2.04, 2.11, 2.15, 2.16 and 2.29 Å; nearest metal Zn at 3.12 Å", "moved_from_there_Å": 0.05, "in_the_perfect_film_in_r²SCAN": {"C_Q_MHz": -192, "η": 0.71}, "C_Q_MHz": {"r²SCAN": -176, "LAK": -175, "HSE06": -182}, "η": {"r²SCAN": 0.68, "LAK": 0.69, "HSE06": 0.71}}], "other_atoms_within_4_Å": {"columns": "the atom (and its neighbours), its distance from the defect in Å, C_Q in MHz in the perfect film in r²SCAN, the same here in r²SCAN, LAK and HSE06, and η here in r²SCAN", "rows": ["In 35 (5 O and 1 H, was 6 O) 2.20 -242 -328 -328 -347 0.28", "In 7 (5 O, was 6 O) 2.35 -192 -304 -301 -322 0.58", "O 90 (In3Zn) 2.71 2.43 -1.07 -1.02 -1.09 0.80", "O 142 (In3Zn) 2.78 2.77 3.12 2.90 3.30 0.41", "O 73 (In4) 2.82 1.93 1.89 1.78 1.95 0.52", "O 170 (In2Zn2) 2.89 -1.43 -1.99 -1.91 -2.04 0.54", "Zn 64 (5 O) 2.94 16.6 13.3 13.6 13.7 0.78", "O 88 (In4) 2.95 1.69 -2.35 -2.15 -2.48 0.84", "O 163 (In4) 3.03 -2.55 -2.11 -1.97 -2.28 0.46", "O 81 (In3Zn) 3.11 2.94 -2.64 -2.46 2.86 0.99", "O 80 (In3) 3.26 4.72 4.64 4.22 4.97 0.50", "In 21 (5 O) 3.39 -136 -128 -128 -137 0.76", "O 166 (In4) 3.42 1.89 2.05 1.85 2.26 0.34", "O 99 (In4) 3.49 2.35 2.59 2.47 2.70 0.41", "O 172 (In2Zn) 3.63 3.33 3.33 3.10 3.55 0.43", "O 104 (In3Zn) 3.64 2.56 2.45 2.34 2.62 0.78", "In 32 (6 O) 3.74 216 211 210 222 0.81", "In 46 (5 O) 3.79 137 135 132 142 0.48", "In 28 (5 O) 3.87 94 169 166 180 0.23", "Zn 68 (4 O) 3.99 24.3 21.9 22.3 22.2 0.72"]}, "run_times": ["r²SCAN ground state, with core levels and field gradients, in VASP, 2 runs (174 atoms): 565 to 573 s each on 16 vCPUs (AMD EPYC, Intel Xeon).", "LAK ground state, with core levels and field gradients, in VASP (174 atoms): 1,045 s on 16 vCPUs (AMD EPYC).", "HSE06 ground state, with core levels and field gradients, in VASP (174 atoms): 2,927 s on 16 vCPUs (Intel Xeon)."]}